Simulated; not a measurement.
{"formula": "Sn3O2F2", "space_group": "Pnma", "property": "effective masses", "method": {"name": "r²SCAN+rVV10 without spin–orbit coupling or phonons, as the bare bands' conductivity masses, averaged over each edge's carriers at 300 K", "program": "The DFT code and BoltzTraP2 26.3.1", "known_error": "In our tests against HSE06 with spin–orbit coupling, r²SCAN's mean masses were 8% off for the electrons of 12 semiconductors and 13% off for the holes of nine, which were mostly too light."}, "notes": ["A carrier's mass is the harmonic mean over directions.", "The distance to the next band is the least at one k-point, among the states within 0.1 eV of the edge.", "Coordinates of k are in the reciprocal axes of the conventional cell.", "The remaining notes are on the crystal's structure and ground state.", "The gap in r²SCAN+rVV10 is typically 20 to 30% too narrow, by our tests."], "values": {"electron_mass_mₑ": 1.1, "electron_masses_by_direction_mₑ": {"along b": 0.95, "along a": 1.0, "along c": 1.5}, "electron_density_of_states_mass_mₑ": 2.0, "effective_density_of_conduction_states_at_300_K_per_cm3": 7e+19, "conduction_bottom_at": "zone-boundary point k = (0, 0.5, 0.5)", "distance_to_the_next_conduction_band_eV": 0.0, "hole_mass_mₑ": 1.7, "hole_masses_by_direction_mₑ": {"along c": 1.3, "along a": 1.4, "along b": 3.9}, "hole_density_of_states_mass_mₑ": 3.0, "effective_density_of_valence_states_at_300_K_per_cm3": 1.3e+20, "valence_top_at": "near k = (0, 0.33, 0)", "distance_to_the_next_valence_band_eV": 0.0}, "structure": {"cell": {"a": 15.859, "b": 5.469, "c": 6.443}, "sites": [["Sn", "4c", 0.0272, 0.25, 0.1712], ["Sn", "4c", 0.1063, 0.25, 0.6788], ["Sn", "4c", 0.3262, 0.25, 0.5497], ["O", "8d", 0.0812, 0.5, 0.9292], ["F", "4c", 0.276, 0.25, 0.2597], ["F", "4c", 0.4749, 0.25, 0.831]], "relaxed_in": "r²SCAN+rVV10", "starting_structure": "a calculated one from the Alexandria database"}, "ground_state": {"method": "r²SCAN+rVV10", "program": "dft", "energy_above_hull_meV_per_atom": 110, "magnetic_order": "none"}, "notes_on_the_results": {"notes": ["Two bands meet at the conduction bottom, to within 5 meV.", "The remaining notes are on the crystal's structure and ground state.", "Another structure of this formula, one from the Materials Project in space group Pnma too but with its atoms arranged differently, lies 25 meV per atom below the crystal."]}, "run_times": {"this_property": ["r²SCAN+rVV10 single point with band energies, 6 runs (28 atoms, 18 k-points): from 10 s (bands at 27 k-points) to 2.6 min (bands at 167 k-points) on 16 vCPUs, summing to 6.0 min.", "r²SCAN+rVV10 single point with band energies (28 atoms, 18 k-points, bands at 2 k-points): 53 s on 4 vCPUs (Intel Xeon).", "BoltzTraP2, band interpolation and Boltzmann transport (28 atoms, 8 bands, 657 irreducible k-points): 14 s on 4 vCPUs (AMD EPYC).", "Together these used 1.7 vCPU-hours."]}}